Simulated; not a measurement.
{"formula": "Zr2Co", "space_group": "I4/mcm", "property": "relaxed structure and ground state", "method": {"name": "vdW-DF3-opt2", "program": "VASP 6.6.1", "in_general": "The crystal is relaxed with density functional theory in VASP, a plane-wave PAW code, using vdW-DF3-opt2, a nonlocal van der Waals functional, with spin. DFT starts from a learned potential's guess (PET-MAD or PET-OMat) where that lies near the starting structure, and from the starting structure too where the guess goes far. A few collinear magnetic orders are tried wherever a moment survives, and the relaxation keeps the starting symmetry unless such an order lowers it. All this is at 0 K, for perfectly ordered crystals, without zero-point energy, spin–orbit coupling or a Hubbard U. VASP gives the energies, forces and stresses, and our own optimiser moves the atoms and the cell, with the stress corrected for the finite cutoff."}, "values": {"volume_Å3_per_atom": 17.94, "density_g_per_cm3": 7.45, "formation_energy_eV_per_atom": -0.296, "band_gap_eV": 0.0, "magnetic_order": "none"}, "structure": {"cell": {"a": 6.28, "c": 5.458}, "sites": [["Zr", "8h", 0.1707, 0.6707, 0], ["Co", "4a", 0, 0, 0.25]], "relaxed_in": "vdW-DF3-opt2", "starting_structure": "a measured one from the Crystallography Open Database", "before_relaxation": {"space_group": "I4/mcm", "cell": {"a": 6.364, "c": 5.518}, "sites": [["Zr", "8h", 0.1704, 0.6704, 0], ["Co", "4a", 0, 0, 0.25]]}}, "measured": ["Measured at an unlisted temperature: a = 6.364 Å and c = 5.518 Å (Havinga et al., Journal of the Less-Common Metals 27, 169, 1972; COD 1524514). The relaxed volume is 3.7% smaller. In the measured cell, the relaxed fractional coordinates put every atom within 0.01 Å of its measured place."], "notes_on_the_results": {"notes": ["Relaxed Zr₂Co: space group I4/mcm, 6 atoms in the primitive cell, 17.94 Å³ per atom, 7.45 g/cm³", "Neighbours: Zr has 4 Co at 2.70 Å and 11 Zr at 3.03 to 3.47 Å. Co has 8 Zr at 2.70 Å and 2 Co at 2.73 Å.", "Formation energy: −0.296 eV per atom, from hcp Zr (space group P6_3/mmc) and ferromagnetic hcp Co (space group P6_3/mmc).", "Magnetism: no moments. No lower state came from starting with parallel or opposed spins.", "Band gap (vdW-DF3-opt2): none, so it is a metal. The density of states at the Fermi level, averaged over about 0.1 eV, is 1.33 per eV per atom."]}, "run_times": {"this_calculation": ["VASP, vdW-DF3-opt2 single point, 11 runs: from 41 s (6 atoms, 6×6×6 k-mesh, light settings) to 5.5 min (12 atoms, 108 k-points, spin-polarised, light settings) on 16 vCPUs, summing to 22 min.", "The learned potential PET-OMat, finite-difference Hessian to precondition DFT's relaxation (6 atoms): 6 s on 4 vCPUs (AMD EPYC).", "VASP, vdW-DF3-opt2 relaxation (6 atoms, 192 k-points, 6 steps): 13 min on 16 vCPUs (Intel Xeon).", "VASP, vdW-DF3-opt2 single point with band energies (6 atoms, 8×8×8 k-mesh, bands at 106 k-points): 2.0 min on 16 vCPUs (AMD EPYC).", "Together these used 9.8 vCPU-hours."]}}